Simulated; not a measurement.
{"subject": "Segregation of W in place of Al to the Σ3 (112)[1-10] symmetric tilt boundary of RhAl (CsCl type)", "series": ["Guests in place of Al at the Σ3 (112)[1-10] symmetric tilt boundary of RhAl (CsCl type), in which the guest changes", "W in place of Al at the grain boundaries of RhAl (CsCl type), in which the boundary changes"], "method": "Plane-wave PAW r²SCAN, at a cutoff of 450 eV, with no spin–orbit coupling, zero-point energy or entropy. The periodic cell has 192 sites and one guest for every 0.87 nm² of the boundary, 9.9 Å from its images. Its size is fixed, and its second boundary, whose atoms are held, is 14.8 Å away. The learned potential PET-MAD proposed forms at the boundary from 30 starts. r²SCAN relaxed 3 of those forms, mostly the likeliest to be lowest. The perfect crystal, in a cell of 128 sites, was searched likewise. Throughout, the perfect crystal included, the guest replaces one Al atom. It may prefer another sort of site, which isn't compared here. A guest beside a vacancy wasn't tried, and a large one may lie lower there. Relaxations ran to 0.015 eV/Å, looser than the program's default, on 4 k-points with a Gaussian smearing of 0.25 eV. Each energy is a single point on 22 k-points, at a smearing of 0.15 eV, with a search for lower electronic states, extrapolated to no smearing. In those the program solves a few k-points and interpolates to the rest, which isn't its default, and the search's trials take a coarser mesh. The other cells' meshes are about as dense. The other methods are such single points on r²SCAN's lowest structures, scaled to their own volume of RhAl: PBEsol (360 eV, lengths × 0.9977) and RPBE (360 eV, lengths × 1.0142). Neighbours are an element's atoms up to 1.25 times as far as its nearest. A segregation energy is a form's energy less that of the guest's lowest form in the perfect crystal, so a negative one means that the boundary binds it. Whether the guest would dissolve or precipitate isn't tested.", "known_errors": "In our tests on 6 cases in conducting compounds, twice the area moved the lowest segregation energy by 0.03 eV on average (3% of the mean size, and at most 0.05 eV), and the change in the work of separation by 0.02 eV on average (2% of the mean size, and at most 0.03 eV). Harder searches on other potentials found a form over 0.05 eV lower, in the bulk or at the boundary, in 1 of 20 random cases, and on the faces in 1 of 20. The wider cells were of NiAl, RuAl and TiN, the searches were in those, ZrN and TaN, and neither had a silicide or an antisite.", "lab_check": "Too few measurements could be compared to pass or fail our segregation energies in conducting compounds. Against the only one, a loosely measured free energy in NiAl, r²SCAN bound the guest too strongly, by 438% of the measured size.", "clean_boundary": {"method": "r²SCAN", "crystal": "CsCl type", "sigma": 3, "disorientation_deg": 60.0, "energy_J_m2": 0.646, "excess_volume_A": 0.18, "work_of_separation_J_m2": 3.93, "roomiest_hole_radius_A": 1.9, "roomiest_hole_radius_in_the_bulk_A": 1.67, "repeat_in_coincidence_cells": 1, "found_by": "A search of 1,212 trials on interatomic potentials, ranked by the learned PET-MAD, varied the grains' slide, the boundary's number of atoms and its repeat, at the crystal's composition. r²SCAN relaxed the lowest candidates, and this is the lowest of those that ended soundly, or the simplest that ties with it."}, "in_the_perfect_crystal": [{"form": "in place of Al", "r²SCAN": {"site_without_the_guest": {"neighbours": "8 Rh at a mean 2.58 Å and 6 Al at a mean 2.98 Å", "Voronoi_volume_A3": 13.2}, "guest_to_neighbours_A": {"Rh": [2.59, 2.59, 2.59, 2.59, 2.59, 2.59, 2.59, 2.59], "Al": [3.01, 3.01, 3.01, 3.01, 3.01, 3.01]}, "guest_Voronoi_volume_A3": 13.5, "largest_move_of_the_host_A": 0.03, "guest_Bader_charge_e": 0.99, "guest_Hirshfeld_moment_muB": 0.0}, "PBEsol": {"guest_Hirshfeld_moment_muB": 0.0}, "RPBE": {"guest_Hirshfeld_moment_muB": 0.0}}], "at_the_boundary": [{"form": "in place of Al, on the plane (the roomiest site)", "such_places_per_nm2": 4.6, "r²SCAN": {"site_without_the_guest": {"neighbours": "8 Rh at a mean 2.64 Å and 6 Al at a mean 3.03 Å", "Voronoi_volume_A3": 14.2}, "guest_to_neighbours_A": {"Rh": [2.52, 2.62, 2.62, 2.62, 2.63, 2.63, 2.65, 2.65], "Al": [3.04, 3.04, 3.04, 3.04, 3.1, 3.11]}, "guest_Voronoi_volume_A3": 14.0, "largest_move_of_the_host_A": 0.07, "guest_Bader_charge_e": 1.0, "guest_Hirshfeld_moment_muB": 0.0, "segregation_energy_eV": -0.91}, "PBEsol": {"guest_Hirshfeld_moment_muB": 0.0}, "RPBE": {"guest_Hirshfeld_moment_muB": 0.0}}, {"form": "in place of Al, 1.3 Å from the plane", "such_places_per_nm2": 9.2, "r²SCAN": {"site_without_the_guest": {"neighbours": "7 Rh at a mean 2.59 Å and 6 Al at a mean 2.93 Å", "Voronoi_volume_A3": 13.7}, "guest_to_neighbours_A": {"Rh": [2.56, 2.6, 2.62, 2.62, 2.63, 2.63, 2.65], "Al": [2.65, 2.99, 3.0, 3.02, 3.02, 3.08]}, "guest_Voronoi_volume_A3": 14.1, "largest_move_of_the_host_A": 0.09, "guest_Bader_charge_e": 0.63, "guest_Hirshfeld_moment_muB": 0.0, "segregation_energy_eV": -0.78}}, {"form": "in place of Al, 2.5 Å from the plane (the tightest site)", "such_places_per_nm2": 9.2, "r²SCAN": {"site_without_the_guest": {"neighbours": "8 Rh at a mean 2.59 Å and 6 Al at a mean 2.98 Å", "Voronoi_volume_A3": 13.3}, "guest_to_neighbours_A": {"Rh": [2.52, 2.52, 2.57, 2.59, 2.6, 2.65, 2.65, 2.66], "Al": [2.96, 2.96, 3.03, 3.03, 3.04, 3.08]}, "guest_Voronoi_volume_A3": 13.5, "largest_move_of_the_host_A": 0.06, "guest_Bader_charge_e": 1.01, "guest_Hirshfeld_moment_muB": 0.0, "segregation_energy_eV": -0.67}}], "lowest_form": {"segregation_energy_eV": {"r²SCAN": -0.91, "PBEsol": -0.91, "RPBE": -0.82}, "agreement": "The methods agree on the sign. In r²SCAN, PBEsol and RPBE the boundary binds the guest. They span 0.09 eV, or 10% of the largest."}, "cohesion": {"method": "The cell is parted at the weakest cut that was found for the clean boundary (others may be as weak) by 13 Å of vacuum, with a dipole correction, and relaxed. The change in the work of separation is the guest's energy on the faces less that in its lowest form at the boundary (Rice and Wang's measure), so a positive one strengthens it and a negative one embrittles it. This is ideal brittle parting, with no plasticity, and it matters only as far as the guest gathers there. r²SCAN relaxed 3 of the potential's forms on the faces.", "lab_check": "Too few measurements could be compared to pass or fail our changes to cohesion in conducting compounds. r²SCAN had the right sign for 0 of 2 guests that mechanical tests find to strengthen NiAl's boundaries, or for 2 of 2 with the guest left where the cut finds it. No other compound was checked.", "with_the_guest_in_its_lowest_form_on_or_just_under_either_face": {"form": "in place of Al, 1.0 Å beneath the outermost plane of a face that ends in Al and Rh, though open to the vacuum", "r²SCAN": {"site_without_the_guest": {"neighbours": "7 Rh at a mean 2.59 Å and 5 Al at a mean 2.98 Å"}, "guest_to_neighbours_A": {"Rh": [2.43, 2.44, 2.51, 2.65, 2.71, 2.72, 2.72], "Al": [2.91, 2.91, 3.07, 3.07, 3.11]}, "largest_move_of_the_host_A": 0.06, "guest_Bader_charge_e": 0.99, "guest_Hirshfeld_moment_muB": 0.0, "change_in_work_function_eV": 0.03, "segregation_energy_eV": -1.51}, "PBEsol": {"guest_Hirshfeld_moment_muB": 0.0}, "RPBE": {"guest_Hirshfeld_moment_muB": 0.0}, "change_in_work_of_separation_eV_per_guest": {"r²SCAN": -0.61, "PBEsol": -0.53, "RPBE": -0.45}, "at_this_coverage": {"r²SCAN": {"J_m2": -0.11, "percent_of_the_clean_work": -2.9}}, "agreement": "The methods agree on the sign. In r²SCAN, PBEsol and RPBE it lowers the work of separation of the boundary. They span 0.16 eV, or 26% of the largest."}, "with_the_guest_left_where_that_cut_finds_it": {"form": "in place of Al, in the outermost plane of a face that ends in Al and Rh", "r²SCAN": {"site_without_the_guest": {"neighbours": "5 Rh at a mean 2.55 Å and 3 Al at a mean 2.92 Å"}, "guest_to_neighbours_A": {"Rh": [2.48, 2.48, 2.5, 2.51, 2.56], "Al": [2.92, 2.92, 2.99]}, "largest_move_of_the_host_A": 0.09, "guest_Bader_charge_e": 0.77, "guest_Hirshfeld_moment_muB": 0.37, "change_in_work_function_eV": 0.03, "segregation_energy_eV": -0.27}, "PBEsol": {"guest_Hirshfeld_moment_muB": 0.0}, "RPBE": {"guest_Hirshfeld_moment_muB": 0.0}, "change_in_work_of_separation_eV_per_guest": {"r²SCAN": 0.64, "PBEsol": 0.69, "RPBE": 0.65}, "at_this_coverage": {"r²SCAN": {"J_m2": 0.12, "percent_of_the_clean_work": 3.0}}, "agreement": "The methods agree on the sign. In r²SCAN, PBEsol and RPBE it raises the work of this parting, which isn't the easiest. They span 0.05 eV, or 7% of the largest."}}, "structure": {"about": "The lowest form at the boundary, relaxed in r²SCAN, in Å, from the guest outwards. The boundary is normal to z.", "cell": [[8.425, 5.159, 0.0], [-8.425, 5.159, 0.0], [0.0, 0.0, 29.547]], "atoms": "W 0.00 0.00 0.00; Rh 0.00 -2.52 0.00; Rh 0.00 2.62 0.00; Rh -2.05 0.89 -1.37; Rh -2.05 0.90 1.37; Rh 2.05 0.90 1.37; Rh 2.05 0.90 -1.37; Rh 0.00 -0.80 2.53; Rh 0.00 -0.80 -2.53; Al -2.13 -1.70 1.35; Al -2.13 -1.70 -1.35; Al 2.13 -1.70 1.35; Al 2.13 -1.70 -1.35; Al 0.00 1.81 -2.53; Al 0.00 1.81 2.53; Al 0.00 -3.38 2.50; Al 0.00 -3.38 -2.50; Al -4.22 0.05 0.00; Al 4.22 0.05 0.00; Al -2.11 3.48 -1.35; Al -2.11 3.48 1.35; Al 2.11 3.48 -1.35; Al 2.11 3.48 1.35; Al 2.11 0.07 3.75; Al -2.11 0.07 -3.75; Al 2.11 0.07 -3.75; Al -2.11 0.07 3.75; Rh -4.22 -2.53 0.00; Rh 4.22 -2.54 0.00; Rh -4.21 -0.80 -2.51; Rh -4.21 -0.80 2.51; Rh 4.21 -0.80 2.51; Rh 4.21 -0.80 -2.51; Rh 2.10 -2.49 3.78; Rh -2.10 -2.49 3.78; Rh 2.10 -2.49 -3.78; Rh -2.10 -2.50 -3.78; Rh 0.00 4.35 -2.51; Rh 0.00 4.35 2.51; Rh 0.00 0.93 -4.97; Rh 0.00 0.94 4.97; Rh -2.11 2.65 -3.77; Rh -2.11 2.66 3.77; Rh 2.11 2.65 -3.78; Rh 2.11 2.66 3.78; Al 0.00 -5.12 0.00; Al -4.22 1.79 -2.49; Al -4.22 1.79 2.49; Al 4.22 1.79 2.49; Al 4.22 1.79 -2.49; Al 0.00 -1.64 4.98; Al 0.00 -1.64 -4.98; Al 0.00 3.52 -4.95; Al 0.00 3.52 4.95; Rh 0.00 -4.22 4.97; Rh 0.00 -4.23 -4.97; Rh -6.32 0.91 -1.38; Rh -6.32 0.92 1.38; Rh 6.33 0.92 1.38; Rh 6.33 0.91 -1.38; Rh 4.21 0.94 -4.96; Rh 4.21 0.94 4.96; Rh -4.22 0.94 -4.96; Rh -4.22 0.94 4.96; Rh 2.11 -0.77 6.19; Rh 2.11 -0.77 -6.19; Rh -2.11 -0.77 -6.19; Rh -2.11 -0.77 6.19; Al 4.21 -1.64 4.95; Al 4.21 -1.64 -4.95; Al -4.21 -1.64 -4.95; Al -4.21 -1.63 4.95; Al 2.11 1.80 -6.18; Al 2.11 1.80 6.18; Al -2.11 1.80 -6.18; Al -2.11 1.80 6.18; Al 6.32 0.07 3.74; Al 6.32 0.07 -3.74; Al -6.32 0.07 -3.74; Al -6.32 0.07 3.74; Al 2.10 -3.36 6.18; Al 2.10 -3.36 -6.18; Al -2.11 -3.36 6.18; Al -2.11 -3.36 -6.18; Al 0.00 0.09 -7.40; Al 0.00 0.09 7.40; Rh 0.00 -2.49 7.40; Rh 0.00 -2.49 -7.40; Rh 0.00 2.67 -7.40; Rh 0.00 2.67 7.40; Al 4.21 0.09 7.39; Al 4.21 0.09 -7.39; Al -4.22 0.09 7.39; Al -4.22 0.09 -7.39; Rh 4.21 -2.49 7.39; Rh 4.21 -2.49 -7.39; Rh -4.21 -2.49 -7.39; Rh -4.21 -2.49 7.39; Rh 6.32 -0.77 6.18; Rh 6.32 -0.77 -6.18; Rh -6.32 -0.77 6.18; Rh -6.32 -0.77 -6.18; Rh 2.10 0.95 -8.60; Rh 2.10 0.95 8.60; Rh -2.11 0.95 -8.60; Rh -2.11 0.95 8.60; Al 0.00 -5.07 7.40; Al 0.00 -5.07 -7.40; Al 2.10 -1.63 8.61; Al 2.10 -1.63 -8.61; Al -2.11 -1.63 8.61; Al -2.11 -1.63 -8.61; Al 2.10 3.53 -8.60; Al 2.10 3.53 8.60; Al -2.11 3.53 -8.60; Al -2.11 3.53 8.60; Rh 0.00 -0.76 -9.82; Rh -0.01 -0.76 9.83; Al 0.00 1.81 -9.83; Al 0.00 1.81 9.83; Al 0.00 -3.35 9.84; Al -0.01 -3.35 -9.84; Rh 4.21 -0.76 9.82; Rh 6.31 0.95 8.60; Rh 6.32 0.95 -8.60; Rh 4.21 -0.76 -9.82; Rh -4.22 -0.76 -9.82; Rh -4.22 -0.76 9.82; Rh -6.32 0.95 -8.60; Rh -6.32 0.95 8.60; Rh 0.00 4.40 -9.82; Rh 0.00 4.40 9.82; Al 4.21 1.81 9.83; Al 4.21 1.81 -9.83; Al -4.22 1.81 9.83; Al -4.22 1.81 -9.83; Al 2.10 0.10 -11.05; Al 2.10 0.10 11.05; Al -2.11 0.10 -11.05; Al -2.11 0.10 11.05; Rh 2.10 -2.48 11.00; Rh 2.10 -2.48 -11.00; Rh -2.11 -2.48 11.00; Rh -2.11 -2.48 -11.00; Rh 2.10 2.67 -11.00; Rh 2.10 2.67 11.00; Rh -2.11 2.67 -11.00; Rh -2.11 2.68 11.00; Rh -0.01 0.98 12.27; Rh -0.01 0.98 -12.27; Al -0.01 -1.62 -12.30; Al -0.01 -1.62 12.30; Al 6.31 0.10 11.05; Al 6.31 0.10 -11.05; Al -6.32 0.10 -11.05; Al -6.32 0.10 11.05; Al -0.01 3.54 -12.30; Al -0.01 3.54 12.30; Rh -0.01 -4.18 12.27; Rh -0.01 -4.18 -12.27; Rh 4.21 0.98 12.27; Rh 4.21 0.98 -12.27; Rh -4.22 0.98 12.26; Rh -4.22 0.98 -12.27; Al 4.21 -1.62 12.30; Al 4.21 -1.62 -12.30; Al -4.22 -1.62 -12.30; Al -4.22 -1.62 12.30; Rh 2.10 -0.75 -13.40; Rh 2.10 -0.75 13.40; Rh -2.11 -0.75 -13.40; Rh -2.11 -0.75 13.40; Al 2.10 1.85 13.43; Al 2.10 1.85 -13.43; Al -2.11 1.85 13.43; Al -2.11 1.85 -13.43; Al 2.10 -3.31 13.43; Al 2.10 -3.31 -13.43; Al -2.11 -3.31 13.43; Al -2.11 -3.31 -13.43; Al -0.01 0.13 -14.77; Rh 6.31 -0.75 -13.40; Rh 6.31 -0.75 13.40; Rh -6.33 -0.75 -13.40; Rh -6.33 -0.75 13.40; Rh -0.01 -2.44 -14.77; Rh -0.01 2.71 -14.77; Al 4.20 0.13 -14.77; Al -4.22 0.13 -14.77; Rh 4.20 -2.44 -14.77; Rh -4.22 -2.45 -14.77; Al -0.01 -5.03 -14.77"}, "run_times": ["relaxations with the learned potential PET-MAD, which propose the guest's sites, 3 runs (128 to 192 atoms): 48 to 184 s each on 16 vCPUs (AMD EPYC).", "r²SCAN relaxation, 7 runs (128 to 192 atoms): 104 to 476 s each on 8 vCPUs (AMD EPYC, Intel Xeon).", "r²SCAN single point, with a search for lower electronic states, in the DFT code, 4 runs (128 to 192 atoms): 32 to 97 s each on one H100.", "r²SCAN single point, with a search for lower electronic states, in the DFT code, 3 runs (128 to 192 atoms): 507 to 1,215 s each on 16 vCPUs (AMD EPYC 9755, Intel Xeon).", "PBEsol stresses of the perfect crystal, for its lattice, in the DFT code (2 atoms): 10 s on 16 vCPUs (AMD EPYC).", "PBEsol single point, with a search for lower electronic states, in the DFT code, 7 runs (128 to 192 atoms): 18 to 45 s each on one H100.", "RPBE stresses of the perfect crystal, for its lattice, in the DFT code (2 atoms): 8 s on 16 vCPUs (AMD EPYC).", "RPBE single point, with a search for lower electronic states, in the DFT code, 5 runs (128 to 192 atoms): 20 to 41 s each on one H100.", "RPBE single point, with a search for lower electronic states, in the DFT code, 2 runs (128 to 192 atoms): 17 to 28 s each on one H200.", "r²SCAN single point, with a search for lower electronic states, in the DFT code, 2 runs (192 atoms): 46 to 66 s each on one H200.", "r²SCAN relaxation, 5 runs (192 atoms): 15 to 19 s each on one H100."]}